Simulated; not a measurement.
{"formula": "In7Sn", "space_group": "Fm-3m", "property": "Mössbauer parameters", "of": {"nucleus": "119Sn"}, "method": {"name": "r²SCAN", "program": "dft", "known_error": "In our tests its isomer shifts missed 27 measured ones by 0.12 mm/s on average, and its splittings were typically a quarter off, and too large for tin(II)."}, "notes": ["The parameters are for atoms at rest. Velocities are for the γ ray of 23.87 keV.", "The isomer shift is against CaSnO₃ or SnO₂, from the density at the nucleus by a straight line that is fitted to the measured shifts of 27 sites. How well it ranks similar crystals hasn't been tested.", "The values leave out spin–orbit coupling.", "The remaining notes are on the crystal's structure and ground state.", "r²SCAN puts grey tin, the reference for Sn, about 0.1 eV per atom too far below white tin, the metal (against the real difference in Mehl et al., arXiv:2010.07168). So a metal's formation energy can be about 0.1 eV too high for each Sn atom, as our fit to measured intermetallics also finds, with a wide scatter. That changes its energy above the hull only where elemental Sn is a competing phase."], "structure": {"cell": {"a": 9.443}, "sites": [["In", "4a", 0, 0, 0], ["In", "24d", 0, 0.25, 0.25], ["Sn", "4b", 0.5, 0.5, 0.5]], "relaxed_in": "r²SCAN", "starting_structure": "a calculated one from the Alexandria database"}, "values": {"sites": {"Sn": {"isomer_shift_mm_per_s": 2.86, "quadrupole_splitting_mm_per_s": 0}}}, "ground_state": {"method": "r²SCAN", "program": "dft", "energy_above_hull_meV_per_atom": 29, "magnetic_order": "none"}, "notes_on_the_results": {"notes": ["By Löwdin's projections, Sn's valence shell holds 1.58 s and 2.27 p electrons. These counts move charge from anions to cations, so they compare only between sites with like neighbours, and to about 0.03 electron. In a few test crystals an s electron was worth about +3.6 mm/s of shift, and a p electron −0.4."]}, "run_times": {"this_property": ["r²SCAN single point with electric field gradients, 2 runs (8 atoms): 8 s (1,024 k-points) and 14 s (12×12×12 k-mesh) on 4 vCPUs (AMD EPYC).", "r²SCAN single point (8 atoms, 432 k-points): 9 s on 4 vCPUs (AMD EPYC).", "Together these used 2.1 vCPU-minutes."]}}